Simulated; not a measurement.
{"formula": "ScAu2Zn2", "space_group": "P2_1/m", "property": "relaxed structure and formation energy", "method": {"name": "r²SCAN", "program": "our DFT code", "known_error": "On alloys and other crystals with few anions or none in our tests, it missed measured formation enthalpies by 0.05 eV per atom and volumes by 1.5% on average. Its competing phases and elements may have used any of our builds. Put on one zero, their energies agreed within 0.13 meV per atom in nine of ten, but about one magnetic run in fifty ended in another state."}, "notes": ["The values with spin–orbit coupling rest on a further run, with no atom moved. All the others leave it out. In our tests on six compounds, our DFT code and VASP differed by 0.01 eV per atom on average in the coupling's effect on the formation energy.", "The hull is built from a list of measured and predicted phases of these elements, in the same method. Most of those were relaxed by a learned potential and then loosely by DFT, which in a few left the potential's cell as it was.", "In our tests the cohesive energies of 22 transition metals missed by 0.4 eV per atom on average, and a compound carries its elements' errors in proportion.", "The states at the Fermi level are averaged over about 0.1 eV.", "A label such as Au1 counts that element's sites, in the structure's order.", "The formation energy is relative to hcp Sc (ferromagnetic in r²SCAN, unlike the real metal; the moments lower that metal by about 40 meV per Sc atom), fcc Au and hcp Zn.", "Our list of phases has no other structure of this formula, so none was compared."], "caution": "Some of these results are doubtful; see the notes after them.", "values": {"formation_energy_eV_per_atom": -0.499, "energy_above_hull_meV_per_atom": 48, "cohesive_energy_eV_per_atom": 3.26, "band_gap_eV": 0.0, "states_at_fermi_level_per_eV_per_atom": 0.31, "unenhanced_sommerfeld_coefficient_mJ_per_K2_per_mol_of_atoms": 0.73, "density_g_per_cm3": 11.31, "volume_Å3_per_atom": 16.72, "magnetic_order": "none", "formation_energy_with_spin_orbit_eV_per_atom": -0.519, "band_gap_with_spin_orbit_eV": 0.0, "states_at_fermi_level_with_spin_orbit_per_eV_per_atom": 0.32, "dimensions_of_bonding": 3, "is_polar": false, "nearest_neighbours_Å": {"Zn–Zn": 2.68, "Au–Zn": 2.72, "Sc–Au": 2.74}, "neighbours": {"Sc": "7 Au at 2.74 to 2.94 Å and 5 Zn at 2.84 to 3.14 Å [anticuboctahedron]", "Au1": "4 Sc (1 at 2.74, 1 at 2.76 and 2 at 2.94 Å), 5 Zn (2 at 2.79, 1 at 2.84 and 2 at 2.91 Å) and 3 Au (1 at 2.96 and 2 at 3.13 Å) [anticuboctahedron]", "Au2": "6 Zn at 2.72 to 3.07 Å, 3 Sc (2 at 2.83 and 1 at 2.86 Å) and 3 Au (2 at 2.90 and 1 at 2.96 Å) [anticuboctahedron]", "Zn1": "3 Zn (1 at 2.68 and 2 at 2.94 Å), 6 Au at 2.72 to 2.91 Å and 3 Sc (1 at 2.90 and 2 at 3.14 Å) [anticuboctahedron]", "Zn2": "5 Zn (1 at 2.68, 2 at 2.71 and 2 at 2.94 Å), 5 Au (2 at 2.73, 1 at 2.91 and 2 at 3.07 Å) and 2 Sc at 2.84 and 2.92 Å [anticuboctahedron]"}, "lowest_mixture_of_other_formulas": [{"formula": "ScAu2", "space_group": "I4/mmm", "share_of_atoms": 0.517, "formation_energy_eV_per_atom": -0.874, "structure_is_from": "the Materials Project"}, {"formula": "Sc2Zn17", "space_group": "R-3m", "share_of_atoms": 0.262, "formation_energy_eV_per_atom": -0.212, "structure_is_by_analogy": true}, {"formula": "AuZn3", "space_group": "Pm-3n", "share_of_atoms": 0.221, "formation_energy_eV_per_atom": -0.18, "structure_is_from": "the Materials Project"}], "energy_above_that_mixture_meV_per_atom": 48}, "structure": {"cell": {"a": 4.815, "b": 4.851, "c": 7.542, "beta": 108.32}, "sites": [["Sc", "2e", 0.1003, 0.25, 0.296], ["Au", "2e", 0.6947, 0.25, 0.4822], ["Au", "2e", 0.8924, 0.25, 0.8962], ["Zn", "2e", 0.311, 0.25, 0.7014], ["Zn", "2e", 0.481, 0.25, 0.0754]], "relaxed_in": "r²SCAN", "before_relaxation": {"source": "a calculated one from the Alexandria database", "space_group": "P2_1/m", "cell": {"a": 4.834, "b": 4.928, "c": 7.637, "beta": 108.12}, "sites": [["Sc", "2e", 0.1085, 0.25, 0.2962], ["Au", "2e", 0.7034, 0.25, 0.4858], ["Au", "2e", 0.9026, 0.25, 0.897], ["Zn", "2e", 0.3155, 0.25, 0.7013], ["Zn", "2e", 0.4934, 0.25, 0.0793]]}}, "notes_on_the_results": {"notes": ["DFT reaches this structure both by itself and after a learned potential has taken the relaxation's first steps. No distortion of lower symmetry was looked for, except any that an order of spins or orbitals brings, so the crystal may be unstable against one.", "In a separate calculation of its elastic constants at 0 K, a strain lowered the structure's energy, so it came out mechanically unstable. These values are for it undistorted.", "No lower state came from starting with parallel or opposed spins."]}, "run_times": {"relaxation_and_ground_state": ["The learned potential PET-MAD, first guess at the structure, which DFT may not use (10 atoms): 9 s on 4 vCPUs (AMD EPYC).", "Our DFT code, r²SCAN single point, 3 runs (10 atoms): from 14 s (192 k-points, light settings) to 18 s (60 k-points, spin-polarised) on 4 vCPUs (AMD EPYC), summing to 48 s.", "Our DFT code, r²SCAN single point, 9 runs: from 8 s (10 atoms, 192 k-points, spin-polarised, light settings) to 21 s (20 atoms, 96 k-points, spin-polarised, light settings) on 16 vCPUs (AMD EPYC), summing to 2.1 min.", "Our DFT code, r²SCAN relaxation, 2 runs (10 atoms): 9 s (90 k-points, 5 steps) and 18 s (216 k-points, 7 steps) on 16 vCPUs (AMD EPYC).", "Our DFT code, r²SCAN single point with band energies (10 atoms, 270 k-points, bands at 387 k-points): 14 s on 16 vCPUs (AMD EPYC).", "Our DFT code, r²SCAN single point with density of states (10 atoms, 96 k-points, 768-point k-mesh for the density of states): 9 s on 16 vCPUs (AMD EPYC).", "Our DFT code, r²SCAN+SOC single point with density of states (10 atoms, 96 k-points, 768-point k-mesh for the density of states): 42 s on 16 vCPUs (AMD EPYC).", "Together these used 63 vCPU-minutes."]}}